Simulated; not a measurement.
{"formula": "Sr4Bi2N", "space_group": "I4/mmm", "property": "electric field gradients and quadrupole couplings", "method": {"name": "r²SCAN+rVV10", "program": "dft", "known_error": "In our tests on 74 crystals, 83 quadrupole couplings of various elements lay typically 10% from the measured ones, and within 25% four times in five, though small ones can be far off."}, "notes": ["The gradients are for atoms at rest. Vzz is the tensor's principal value of largest size. A coupling is the size of eQVzz/h, for the isotope's tabulated quadrupole moment Q (Stone, IAEA, INDC(NDS)-0833, 2021, and for Bi arXiv:2503.19488). A site's number counts its element's sites in the structure's order. The gradients are calculated with harder PAW data than usual, which can change the gradients at elements other than Bi by about a tenth.", "Spin–orbit coupling is left out, which can move the gradients at and beside Bi. In our tests it moved some heavy elements' by next to nothing, and Bi's in Bi₂Se₃ by over half."], "caution": "Some of these results are doubtful; see the notes after them.", "values": {"sites": {"Sr1": {"Vzz_1e21_V_per_m2": -15.5, "asymmetry": 0.02, "isotope": "87Sr", "quadrupole_coupling_size_MHz": 114, "highest_NQR_line_MHz": 19.1}, "Sr2": {"Vzz_1e21_V_per_m2": -6.23, "asymmetry": 0.0, "isotope": "87Sr", "quadrupole_coupling_size_MHz": 45.9, "highest_NQR_line_MHz": 7.66}, "Bi": {"Vzz_1e21_V_per_m2": -1.95, "asymmetry": 0.0, "Vzz_axis": "along c (towards a neighbouring Sr)", "isotope": "209Bi", "quadrupole_coupling_size_MHz": 19.9, "highest_NQR_line_MHz": 3.32}, "N": {"Vzz_1e21_V_per_m2": 1.06, "asymmetry": 0.0, "isotope": "14N", "quadrupole_coupling_size_MHz": 0.526, "highest_NQR_line_MHz": 0.394}}}, "structure": {"cell": {"a": 5.107, "c": 17.125}, "sites": [["Sr", "4c", 0, 0.5, 0], ["Sr", "4e", 0, 0, 0.1606], ["Bi", "4e", 0, 0, 0.3603], ["N", "2a", 0, 0, 0]], "relaxed_in": "r²SCAN+rVV10", "starting_structure": "a calculated one from the Open Quantum Materials Database"}, "ground_state": {"method": "r²SCAN+rVV10", "program": "dft", "energy_above_hull_meV_per_atom": 55, "magnetic_order": "none"}, "notes_on_the_results": {"notes": ["At Bi, a coarser mesh of k-points changes the gradient by 11%.", "By Löwdin's projections, Bi's p orbital along the axis of Vzz holds 1.29 electrons, and the two across it 1.29 each on average. These counts move charge from anions to cations, so they compare only between sites with like neighbours, and to about 0.03 electron. In our tests an imbalance of under 0.2 electron followed the gradient poorly.", "At Sr1, Sr2 and N, a coarser mesh of k-points may change the gradient by up to a quarter, or by 0.04 × 10²¹ V/m² where it is small."]}, "run_times": {"this_property": ["r²SCAN+rVV10 single point with electric field gradients, 2 runs (7 atoms, 800 eV cutoff): 20 s (972 k-points) and 41 s (1,944 k-points) on 16 vCPUs.", "r²SCAN+rVV10 single point (7 atoms, 392 k-points): 22 s on 4 vCPUs (Intel Xeon).", "Together these used 18 vCPU-minutes."]}}